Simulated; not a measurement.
{"formula": "Y2MgSe4", "space_group": "Fd-3m", "property": "point defect", "of": {"defect": "Mg on Y's site"}, "method": {"name": "r²SCAN+rVV10 supercell at one k-point, searched from several starting structures in PBEsol, corrected for its size, and set against HSE06's band edges", "program": "VASP 6.6.1, with our DFT code for the band edges and the permittivity, and pydefect 0.10.1 for the correction", "known_error": "This sort of defect wasn't checked systematically, but donors' levels deeper than 0.1 eV were 0.4 eV from measured ones on average, and anion vacancies' 0.6 eV, and localised holes were up to 0.8 eV too deep; formation energies were 0.5 eV off for Schottky and Frenkel pairs, nearly all in halides, and a like calculation of neutral oxygen vacancies was 0.8 eV off."}, "notes": ["Charges from +3 to −1 were calculated, in a supercell of 56 atoms whose images lie 11.6 Å apart. There, at one mean-value k-point, away from Γ, VASP relaxed 14 defect structures with PBEsol, and then, with r²SCAN+rVV10, the best at each charge that the defect held. A relaxation stops, often at its first step in the second functional, once it is predicted to gain under 4 meV more in the first or 8 meV in the second, and that gain is counted. One that runs out of steps may have up to 50 meV left. The size correction (after Kumagai and Oba) uses a static permittivity of 12.1.", "Only the nearest neighbours are listed, so longer bonds may be left out.", "The remaining notes are on the crystal's structure and ground state.", "The gap in r²SCAN+rVV10 is typically 20 to 30% too narrow, by our tests."], "caution": "Some of these results are doubtful; see the notes after them.", "structure": {"origin_choice": 2, "cell": {"a": 11.588}, "sites": [["Y", "16c", 0, 0, 0], ["Mg", "8b", 0.375, 0.375, 0.375], ["Se", "32e", 0.2459, 0.2459, 0.2459]], "relaxed_in": "r²SCAN+rVV10", "starting_structure": "a calculated one from the Materials Project"}, "values": {"host_band_gap_eV": 2.17, "stable_charges": [0, -1], "further_charges_may_be_stable": true, "transition_levels": [{"charges": "0/-1", "above_valence_band_eV": 0.43, "below_conduction_band_eV": 1.74, "kind": "hole localised at the defect"}], "formation_energy_with_fermi_level_at_valence_band_top_eV": {"+1": 1.68, "0": 1.32, "-1": 1.75}, "formation_energy_with_fermi_level_in_mid_gap_eV": 0.67, "growth_for_these_energies": {"favours_the_defect": "most", "chemical_potentials_from_elements_at_0_K_eV": {"Mg": -2.71, "Y": -5.13}, "in_equilibrium_with": ["the phases into which the crystal would decompose, in its place", "solid MgSe from the Materials Project", "solid Y₂Se₃ from the Materials Project", "solid Y₈Se₁₅ (structure by analogy)"]}, "opposite_growth": {"chemical_potentials_from_elements_at_0_K_eV": {"Mg": -0.62, "Y": -1.99}, "in_equilibrium_with": ["the phases into which the crystal would decompose, in its place", "solid MgSe from the Materials Project", "solid Y₂Se₃ from the Materials Project", "solid Y₃Se₄ (structure by analogy)"], "adds_to_formation_energy_eV": 1.04}, "unpaired_electrons": {"0": 1, "-1": 0}, "capture_of_a_carrier": {"charge_before": 0, "captures": "electron", "zero_phonon_line_eV": 1.74, "relaxation_energy_eV": 0.61, "mean_phonon_energy_meV": 21, "huang_rhys_factor": 29.2, "classical_barrier_to_nonradiative_capture_eV": 0.52, "emission_peak_if_radiative_eV": 1.13, "emission_width_at_300_K_eV": 0.43}}, "ground_state": {"method": "r²SCAN+rVV10", "program": "our DFT code", "energy_above_hull_meV_per_atom": 7, "magnetic_order": "none"}, "notes_on_the_results": {"notes": ["Aligned by the mean electrostatic potential, HSE06's valence-band top lies 0.29 eV below r²SCAN+rVV10's, and its conduction-band bottom 0.11 eV above r²SCAN+rVV10's, whose gap is 1.77 eV with the supercell's settings. Unless it is said below, a deep level stays put while those edges move, so its depth changes by that edge's shift.", "At the level (0/−1) the hole is localised on a single Se (one with 2 Mg and 2 Y neighbours). Its energy is taken from the orbital that it empties, in the distorted cell with that orbital filled, since r²SCAN would spread it out, and moves with the valence-band top from r²SCAN to HSE06. It isn't known whether the defect can turn positive, since no starting structure put a second hole into the first one's distortion.", "At a charge of −1, it has 6 Se at 2.78 Å, where Y had 6 Se at 2.85 Å. At a charge of 0 the defect has the localised hole. 59% of its orbital is on one Se, with 7% on another Se nearby. The first Se's 2 bonds to Mg, of 2.56 to 2.78 Å, lengthen by between 0.06 and 0.54 Å, and its 2 bonds to Y, of 2.83 Å, lengthen by 0.11 Å. The Se moves 0.30 Å relative to those neighbours.", "At a charge of +1 it or the atoms near it can rearrange, but the best such structure that was found misses being stable by 0.36 eV where it comes nearest: it has 6 Se at 2.59 to 3.10 Å, where Y had 6 Se at 2.85 Å, and lies 0.6 Å off the site, and 2 Mg atoms have moved 1.3 to 1.7 Å away from the defect's site, and two Se have formed a bond of 2.45 Å.", "These energies put the crystal 7 meV per atom above its competing phases of other formulas, which is within the functional's error, so it is taken as level with them, which narrows the chemical potentials' range or fixes them.", "At a charge of 0 the defect can capture an electron from the conduction-band bottom, which frees 1.74 eV. The atoms then move, by 4.2 amu^½ Å in mass-weighted distance, and give 0.61 eV to phonons, so the emission peaks at 1.13 eV. Of that relaxation, 0.16 eV is the correction for the cell's size, mostly for the ions' polarisation beyond it. The motion and its forces are only those within the cell. By the forces that set off that motion, the phonons' mean energy is 21 meV, and so the Huang–Rhys factor is 29. That makes the band 0.27 eV wide at half its height in the cold, and 0.43 eV at 300 K. The two states' parabolas cross 0.52 eV up, which is the classical barrier to capture without light. Any error in HSE06's gap passes into these energies. Stiff modes rule the phonons' mean energy, so the Huang–Rhys factor is a lower bound. In our tests in GaN, this method's emission peaks were 0.15 to 0.9 eV too low.", "With the Fermi level less than 0.42 eV below the conduction-band bottom its energy is below zero, so it would form until it had pushed the Fermi level back."]}, "run_times": {"this_property": ["Our DFT code, r²SCAN single point, 2 runs (14 atoms): 11 s (3×3×3 k-mesh) and 12 s (5×5×5 k-mesh) on 4 vCPUs (AMD EPYC).", "Our DFT code, r²SCAN single point with band energies, 3 runs (14 atoms): from 8 s (3×3×3 k-mesh, bands at 2 k-points) to 14 s (3×3×3 k-mesh, bands at 22 k-points) on 4 vCPUs (AMD EPYC), summing to 35 s.", "Our DFT code, HSE06 single point (14 atoms, 3×3×3 k-mesh): 29 s on 16 vCPUs (AMD EPYC).", "Our DFT code, r²SCAN DFPT Γ-point phonons, permittivity and Born charges with their ground state (14 atoms, 4×4×4 k-mesh, further k-points of its own for the field's response): 64 s on 16 vCPUs (AMD EPYC).", "pydefect, finite-size charge corrections, 20 runs: 2 to 3 s each on 4 vCPUs, summing to 41 s.", "Its runs, timed or not, include those on the perfect crystal, and any on an element, but not those behind its hull of competing phases."]}}